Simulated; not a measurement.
{"formula": "Ba3MnFe2O8", "space_group": "P-3m1", "property": "refractive index and optical absorption", "method": {"name": "r²SCAN+U by independent particles, moved to HSE06's gap, without excitons, local fields, phonons or spin–orbit coupling", "program": "dft", "known_error": "We have no test on magnets, and in our tests on 54 other crystals with direct gaps over 1.2 eV, it missed the refractive index measured below the gap by 3% on average."}, "notes": ["In a magnet one shift for all transitions is crude, and those within an ion's own shell, which colour many such crystals, are missing.", "The onsets share the error of HSE06's gap. In our tests on 44 magnetic insulators of 3d metals, HSE06 missed the measured gap, mostly an edge of absorption, by 0.7 eV on average, and was usually too wide.", "The remaining notes are on the crystal's structure and ground state.", "In our tests on oxides, the gap in r²SCAN with a U missed measured ones by 0.5 eV on average, and was about as often too wide as too narrow.", "r²SCAN+U can choose the wrong magnetic order, or give one to a crystal that really has none."], "values": {"refractive_index_at_long_wavelengths": 2.33, "electronic_permittivity": 5.42, "refractive_index_at_589_nm": 2.7, "refractive_index_at_589_nm_by_polarisation": {"across c": 2.65, "along c": 2.79}, "birefringence_at_long_wavelengths": 0.123, "birefringence_at_589_nm": 0.142, "abbe_number": null, "onset_of_direct_absorption_at_1_per_μm_eV": 2.6, "onset_above_band_gap_eV": 0.19, "onset_of_direct_absorption_at_10_per_μm_eV": 2.6, "direct_absorption_at_589_nm_per_μm": 0, "efficiency_of_an_ideal_solar_cell_0.5_μm_thick_by_direct_absorption_percent": 9.7}, "structure": {"cell": {"a": 5.696, "c": 7.387}, "sites": [["Ba", "1a", 0, 0, 0], ["Ba", "2d", "1/3", "2/3", 0.341], ["Mn", "1b", 0, 0, 0.5], ["Fe", "2d", "1/3", "2/3", 0.7667], ["O", "2d", "1/3", "2/3", 0.0065], ["O", "6i", 0.1588, 0.8412, 0.6602]], "relaxed_in": "r²SCAN+U (U = 1.7 eV on Mn and 2.5 eV on Fe)", "starting_structure": "a calculated one from the Alexandria database"}, "ground_state": {"method": "r²SCAN+U", "program": "dft", "energy_above_hull_meV_per_atom": 81, "magnetic_order": "antiferromagnetic"}, "notes_on_the_results": {"notes": ["Every transition is moved up by 0.87 eV, which makes the least direct gap 2.60 eV, as in HSE06. The band gap in HSE06 is 2.41 eV, and without phonons nothing is absorbed between the two.", "The transition across r²SCAN+U's least direct gap is weak: its Kane energy 2|p|²/m is 0.29 eV, as a mean over polarisations (0.43 across c and 0.00 along c). The first transition at that point whose mean Kane energy is 1 eV or more lies 2.53 eV higher. But absorption is strong just above that gap, so the transition across the least direct gap doesn't describe the edge.", "Up to 10 eV, the mean ε₂, smoothed by 0.1 eV, has peaks of 12 at 3.0 eV and 4.1 at 5.1 eV.", "The mean index rises by 0.9620 from 656 to 486 nm, for an Abbe number of 1.8, which doesn't count, since the crystal absorbs at or near those wavelengths.", "Sunlight (AM1.5G) offers 7.3 mA/cm² above the band gap of 2.41 eV, of which a film 500 nm thick on a mirror, with no reflection at its front, absorbs 5.0 by direct transitions. With only the radiative loss of a perfect absorber with that gap, a film's efficiency would be 9.7%."]}, "run_times": {"this_property": ["HSE06 single point with band energies (28 atoms, 36 k-points, bands at 4 k-points, spin-polarised): 2.1 min on 16 vCPUs (AMD EPYC).", "r²SCAN+U single point with independent-particle optics (28 atoms, 144 k-points, 272 bands, k·p interpolation between the k-points, spin-polarised): 87 s on 16 vCPUs (AMD EPYC).", "r²SCAN+U single point with independent-particle optics (28 atoms, 144 k-points, 1 k-point for the optics, 101 empty bands, spin-polarised): 34 s on 16 vCPUs (AMD EPYC).", "Together these used 66 vCPU-minutes."]}}